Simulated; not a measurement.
{"formula": "CaAgGa2", "space_group": "Pnma", "property": "electric field gradients and quadrupole couplings", "method": {"name": "r²SCAN", "program": "dft", "known_error": "In our tests on 74 crystals, 83 quadrupole couplings of various elements lay typically 10% from the measured ones, and within 25% four times in five, though small ones can be far off."}, "notes": ["The gradients are for atoms at rest. Vzz is the tensor's principal value of largest size. A coupling is the size of eQVzz/h, for the isotope's tabulated quadrupole moment Q (Stone, IAEA, INDC(NDS)-0833, 2021). A site's number counts its element's sites in the structure's order."], "caution": "Some of these results are doubtful; see the notes after them.", "values": {"sites": {"Ca": {"Vzz_1e21_V_per_m2": 0.72, "asymmetry": 0.93, "isotope": "43Ca", "quadrupole_coupling_size_MHz": 0.709, "highest_NQR_line_MHz": 0.138}, "Ag": {"Vzz_1e21_V_per_m2": 3.96, "asymmetry": 0.24}, "Ga1": {"Vzz_1e21_V_per_m2": 3.69, "asymmetry": 0.1, "Vzz_axis": "towards a neighbouring Ga", "isotope": "69Ga", "quadrupole_coupling_size_MHz": 15.3, "highest_NQR_line_MHz": 7.65}, "Ga2": {"Vzz_1e21_V_per_m2": 3.59, "asymmetry": 0.54, "Vzz_axis": "at 81° to its shortest bond (to Ga)", "isotope": "69Ga", "quadrupole_coupling_size_MHz": 14.9, "highest_NQR_line_MHz": 7.78}}}, "structure": {"cell": {"a": 7.019, "b": 4.321, "c": 10.433}, "sites": [["Ca", "4c", 0.2257, 0.25, 0.1741], ["Ag", "4c", 0.4577, 0.25, 0.9004], ["Ga", "4c", 0.0749, 0.25, 0.8545], ["Ga", "4c", 0.2911, 0.25, 0.4654]], "relaxed_in": "r²SCAN", "starting_structure": "a guess, made by putting other elements into another crystal's structure, and relaxing or resizing it with learned potentials"}, "ground_state": {"method": "r²SCAN", "program": "dft", "energy_above_hull_meV_per_atom": 2, "magnetic_order": "none"}, "notes_on_the_results": {"notes": ["By Löwdin's projections, Ga1's p orbital along the axis of Vzz holds 0.74 electrons, and the two across it 0.83 each on average; Ga2's p orbital along the axis of Vzz holds 0.80 electrons, and the two across it 0.83 each on average. These counts move charge from anions to cations, so they compare only between sites with like neighbours, and to about 0.03 electron. In our tests an imbalance of under 0.2 electron followed the gradient poorly.", "At Ca and Ag, a coarser mesh of k-points may change the gradient by up to a quarter, or by 0.04 × 10²¹ V/m² where it is small.", "Where the asymmetry is near 1, Vzz's sign and axis say little.", "The remaining notes are on the crystal's structure and ground state.", "Learned potentials relaxed some other structures of this formula and put them higher, and DFT didn't calculate them, so one may still be lower."]}, "run_times": {"this_property": ["r²SCAN single point with electric field gradients, 2 runs (16 atoms): 17 s (288 k-points) and 26 s (600 k-points) on 16 vCPUs (AMD EPYC).", "r²SCAN single point (16 atoms, 288 k-points): 22 s on 16 vCPUs (AMD EPYC).", "Together these used 17 vCPU-minutes."]}}